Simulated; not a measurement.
{"material": "amorphous SiO₂/largely crystalline HfO₂ with an oxide layer of 75% Mo and 25% Gd", "family": "dipole layers between amorphous silica and largely crystalline hafnia", "design": {"dopant": "Mo", "codopant": "Gd", "share": 25}, "added_cations_1e14_per_cm2": {"Gd": 1.81, "Mo": 5.44}, "method": "Learned potentials made this structure. NEP89 quenched the two films, and PET-MAD relaxed them, and then, with every mass set to 25 u, melted the middle of the stack at 5000 K, held it at 3200 K for 4.5 ps, cooled it to 1400 K in 9 ps and then to 100 K, and relaxed it. r²SCAN in VASP at 420 eV (PAW, Γ point, dipole correction) then relaxed it for up to 12 steps, towards 0.12 eV/Å. Atoms tagged 0 stayed where the potentials put them, and those tagged 2 moved as one body. A threshold shift is the vacuum step of a blank, which is the same stack with a layer of HfO₂, less this stack's. The learned potential is poor for open 4f shells, so it melted Y in place of Gd, and only the DFT relaxation tells the two apart. There Gd is trivalent, with its 4f electrons held in the core, so their levels are left out of the gap. Our DFT code has no PAW file of Eu, Gd or Yb with 4f in the core, so VASP calculated these cells. The undoped ones are our DFT code's.", "check_against_measurements": "This method missed its check: for six elements, differences between mean shifts were 0.32 V off, where 0.25 was allowed and predicting no change gives 0.44. That supports a large change's direction, and not its size. The other quantities are unchecked. Measured with Gd alone, in other stacks: about −0.35 V from a cap of unknown dose, though +0.11 V without the gate's silicon overlayer (Caraveo-Frescas et al., Applied Physics Letters, 2012). No measured shift was compared for Mo.", "limits": "There is no silicon channel, gate metal or fixed charge, and the layer was put at the interface by hand. The potentials have no explicit long-range electrostatics. PET-MAD's energies favour large dipoles more than r²SCAN's do, so it probably exaggerates differences between layers. The slab's free faces can set its gap. The melt's height is fixed by an assumed volume for each oxide, which the added thickness mostly repeats.", "note": "This is one small glass. Its step scatters from glass to glass by 0.6 to 1.2 V, depending on the layer, so only the mean of many is a prediction. A state's shares are of its weight inside VASP's PAW spheres, and another division would give other shares.", "zero_of_the_shifts": "The blank only adds HfO₂ to HfO₂, which should shift nothing, yet its vacuum step lies 0.26 ± 0.05 V from that of the stack with no layer, for an unknown cause. So the zero of these shifts is unsure by about that much, and those from the blank were mostly more negative than the measured ones.", "threshold_shift_of_all_cells_V": {"mean": -0.372, "standard_error": 0.076, "cells": 127, "mean_from_the_stack_with_no_layer": -0.111}, "r2SCAN": {"vacuum_step_hafnia_less_silica_eV": -1.917, "slab_gap_eV": 2.097, "highest_filled_state_shares": {"Si": 0.01, "O": 0.98, "Hf": 0.0, "Gd": 0.01, "Mo": 0.0}, "lowest_empty_state_shares": {"Si": 0.0, "O": 0.23, "Hf": 0.03, "Gd": 0.0, "Mo": 0.74}, "threshold_shift_V": 0.052, "largest_force_left_eV_per_angstrom": 0.405, "dopants": {"Gd": {"effective_coordination_number": 4.39, "oxygen_bond_angstrom": 2.253, "share_of_its_oxygens_on_Si": 0.86, "share_of_its_oxygens_on_Hf": 0.0}, "Mo": {"effective_coordination_number": 4.08, "oxygen_bond_angstrom": 1.8, "share_of_its_oxygens_on_Si": 0.33, "share_of_its_oxygens_on_Hf": 0.21}}, "Si_O_Si_bridges": 40, "oxygens_on_one_Si": 16, "O_O_bonds": 0}, "structure_from_the_learned_potentials": {"cell_angstrom": [10.5, 10.5, 30.0], "elements": "Si O O O O Si O Si O O O O O O O O Si O O O O Si Si O Si Si Si Si O O O O O O O O O Si O O O Si Si O O O Si O Si Si Si Si O O Si O O O O O O O Si Si O O Si Si O Si O O O O O O O Hf O O O O O O Hf Hf Hf Hf Hf Hf Hf O O Hf Hf Hf Hf Hf Hf Hf Hf Hf Hf O O O O O Hf O O O Hf O O Hf O O O O O O O O O O O O O Hf O O Hf O O O O O Hf O O O O O O O O O Gd O Gd O O O Mo O O Mo Mo O O O O O Mo O Mo O O O Mo O O", "tags": "00000110011001011111111110001000100000011011111001110100100101001111111022111212111212111222212111111221221221112122111222122212221122221112211211111111111111111111111111111", "positions_angstrom": [[9.438, 1.567, 7.145], [3.667, 6.087, 7.305], [10.252, 8.343, 5.525], [7.912, 2.169, 7.298], [0.241, 3.894, 8.426], [9.239, 3.846, 12.155], [6.204, 2.271, 14.243], [0.986, 3.529, 7.053], [6.335, 0.138, 7.06], [6.016, 6.503, 11.87], [4.407, 0.604, 10.398], [3.45, 8.221, 8.828], [4.907, 9.695, 5.168], [1.43, 2.259, 10.425], [9.073, 8.654, 8.024], [9.619, 2.319, 12.494], [0.214, 6.863, 16.601], [1.35, 1.026, 12.903], [9.43, 4.294, 10.632], [5.7, 10.45, 12.726], [3.83, 1.618, 13.155], [6.2, 7.358, 10.519], [5.498, 1.566, 13.021], [0.41, 5.722, 15.462], [10.33, 5.048, 9.486], [6.342, 1.71, 7.415], [2.511, 9.424, 8.238], [1.383, 8.343, 5.728], [10.002, 4.806, 13.202], [2.467, 2.821, 7.176], [5.47, 8.047, 7.108], [5.261, 2.635, 6.599], [9.63, 10.31, 13.432], [9.355, 0.16, 6.365], [1.267, 4.969, 6.379], [10.402, 2.577, 6.289], [9.43, 6.233, 8.765], [3.481, 10.419, 5.58], [10.253, 1.352, 8.539], [1.768, 10.23, 9.403], [5.44, 6.598, 9.28], [2.72, 5.62, 6.058], [2.766, 0.4, 13.28], [5.06, 4.494, 13.197], [6.035, 1.974, 8.965], [5.322, 8.696, 10.779], [10.327, 0.896, 12.408], [7.583, 8.795, 5.78], [6.082, 9.27, 6.244], [5.078, 2.118, 10.246], [4.726, 9.974, 11.507], [9.166, 7.727, 9.354], [2.229, 6.995, 5.294], [10.393, 8.078, 10.303], [9.071, 9.065, 6.436], [2.196, 9.582, 5.01], [1.987, 4.3, 13.581], [1.453, 8.596, 7.334], [3.56, 4.339, 5.392], [7.716, 7.716, 10.136], [3.37, 10.364, 7.22], [1.193, 5.552, 10.254], [4.518, 7.212, 8.117], [3.714, 2.834, 6.079], [5.954, 2.232, 11.614], [1.431, 6.87, 17.629], [0.642, 4.56, 14.349], [4.7, 6.045, 12.728], [5.689, 4.688, 15.942], [0.718, 0.998, 9.786], [4.077, 3.339, 10.2], [3.457, 1.497, 5.149], [0.231, 9.776, 22.964], [3.736, 2.002, 23.172], [8.832, 7.639, 13.492], [10.3, 0.609, 16.142], [8.984, 0.588, 21.197], [7.234, 0.529, 24.553], [5.481, 3.407, 21.295], [7.23, 9.775, 22.966], [5.73, 5.913, 20.709], [3.696, 6.282, 19.374], [1.992, 3.463, 21.316], [5.482, 6.936, 24.984], [8.972, 7.49, 19.343], [3.734, 0.528, 24.551], [7.242, 4.658, 20.92], [7.22, 9.944, 20.847], [2.108, 7.618, 19.32], [1.982, 8.367, 23.448], [8.983, 3.12, 23.468], [8.981, 4.494, 24.938], [1.984, 1.679, 24.988], [0.231, 9.988, 20.845], [5.483, 8.366, 23.448], [8.974, 2.008, 19.748], [1.985, 2.119, 19.601], [5.447, 2.068, 19.63], [5.365, 7.472, 19.434], [3.68, 4.822, 20.761], [3.725, 10.086, 20.869], [7.232, 5.786, 24.563], [3.732, 5.786, 24.562], [5.488, 8.612, 21.273], [8.982, 6.935, 24.983], [5.481, 9.74, 24.915], [1.632, 6.0, 20.595], [1.98, 4.494, 24.937], [5.484, 3.118, 23.469], [3.85, 8.782, 19.295], [1.65, 2.18, 17.465], [1.935, 0.7, 21.085], [0.232, 5.785, 24.561], [2.548, 10.338, 14.776], [3.73, 4.526, 22.983], [0.233, 0.529, 24.551], [0.15, 0.903, 19.285], [7.222, 8.445, 19.279], [9.374, 6.856, 17.498], [0.231, 4.527, 22.982], [5.482, 4.494, 24.937], [7.233, 4.528, 22.982], [0.17, 8.504, 19.422], [0.233, 2.004, 23.173], [8.985, 9.739, 24.916], [1.981, 6.935, 24.982], [5.494, 0.645, 21.134], [3.733, 7.25, 23.167], [0.232, 7.249, 23.165], [8.983, 8.365, 23.449], [8.929, 8.576, 21.278], [8.958, 5.8, 20.442], [1.984, 3.118, 23.468], [8.984, 1.678, 24.99], [7.232, 7.249, 23.165], [7.234, 2.004, 23.174], [8.971, 3.357, 21.38], [3.218, 5.375, 16.481], [0.222, 4.673, 20.9], [5.485, 1.678, 24.991], [1.984, 9.741, 24.917], [0.224, 3.419, 19.413], [2.03, 8.674, 21.24], [3.728, 9.774, 22.964], [7.257, 5.278, 17.971], [0.105, 8.259, 15.668], [2.009, 9.649, 17.749], [7.207, 5.854, 14.283], [1.834, 7.587, 10.961], [7.304, 3.343, 19.44], [2.454, 3.924, 11.41], [4.595, 6.76, 14.195], [4.572, 0.002, 16.891], [5.831, 2.629, 17.579], [10.126, 8.589, 13.922], [7.251, 0.861, 19.361], [3.38, 6.159, 11.82], [0.05, 2.158, 16.714], [3.163, 9.683, 16.438], [3.24, 9.675, 12.227], [3.55, 8.002, 16.101], [3.729, 0.997, 19.358], [7.907, 3.678, 15.565], [0.997, 8.061, 12.977], [7.18, 3.727, 17.238], [5.458, 6.986, 17.412], [6.722, 4.256, 14.069], [7.679, 3.932, 12.556], [8.925, 2.616, 17.611], [0.21, 3.186, 15.24], [4.587, 6.208, 16.026], [10.259, 0.302, 10.923], [3.7, 3.452, 19.392]]}, "structure_after_r2SCAN": {"cell_angstrom": [10.5, 10.5, 30.0], "elements": "Si O O O O Si O Si O O O O O O O O Si O O O O Si Si O Si Si Si Si O O O O O O O O O Si O O O Si Si O O O Si O Si Si Si Si O O Si O O O O O O O Si Si O O Si Si O Si O O O O O O O Hf O O O O O O Hf Hf Hf Hf Hf Hf Hf O O Hf Hf Hf Hf Hf Hf Hf Hf Hf Hf O O O O O Hf O O O Hf O O Hf O O O O O O O O O O O O O Hf O O Hf O O O O O Hf O O O O O O O O O Gd O Gd O O O Mo O O Mo Mo O O O O O Mo O Mo O O O Mo O O", "tags": "00000110011001011111111110001000100000011011111001110100100101001111111022111212111212111222212111111221221221112122111222122212221122221112211211111111111111111111111111111", "positions_angstrom": [[9.438, 1.567, 7.145], [3.667, 6.087, 7.305], [10.252, 8.343, 5.525], [7.912, 2.169, 7.298], [0.241, 3.894, 8.426], [9.242, 3.807, 12.111], [6.177, 2.348, 14.253], [0.986, 3.529, 7.053], [6.335, 0.138, 7.06], [6.014, 6.501, 11.868], [4.442, 0.628, 10.404], [3.45, 8.221, 8.828], [4.907, 9.695, 5.168], [1.398, 2.232, 10.468], [9.073, 8.654, 8.024], [9.507, 2.25, 12.435], [0.081, 6.807, 16.535], [1.263, 1.004, 12.988], [9.358, 4.267, 10.585], [5.657, 10.539, 12.766], [3.786, 1.748, 13.05], [6.179, 7.382, 10.53], [5.473, 1.667, 13.007], [0.333, 5.687, 15.394], [10.308, 5.035, 9.486], [6.342, 1.71, 7.415], [2.511, 9.424, 8.238], [1.383, 8.343, 5.728], [10.198, 4.695, 13.058], [2.467, 2.821, 7.176], [5.47, 8.047, 7.108], [5.261, 2.635, 6.599], [9.521, 10.24, 13.367], [9.355, 0.16, 6.365], [1.267, 4.969, 6.379], [10.402, 2.577, 6.289], [9.43, 6.233, 8.765], [3.481, 10.419, 5.58], [10.253, 1.352, 8.539], [1.774, 10.23, 9.402], [5.419, 6.612, 9.3], [2.72, 5.62, 6.058], [2.755, 0.498, 13.276], [5.08, 4.517, 13.227], [6.029, 1.995, 8.959], [5.295, 8.708, 10.849], [10.264, 0.848, 12.399], [7.583, 8.795, 5.78], [6.082, 9.27, 6.244], [5.082, 2.151, 10.242], [4.712, 10.017, 11.538], [9.142, 7.724, 9.35], [2.229, 6.995, 5.294], [10.353, 8.07, 10.323], [9.071, 9.065, 6.436], [2.196, 9.582, 5.01], [2.112, 4.241, 13.762], [1.453, 8.596, 7.334], [3.56, 4.339, 5.392], [7.686, 7.74, 10.119], [3.37, 10.364, 7.22], [1.158, 5.523, 10.287], [4.518, 7.212, 8.117], [3.714, 2.834, 6.079], [5.986, 2.298, 11.601], [1.316, 6.889, 17.547], [0.679, 4.489, 14.356], [4.699, 6.042, 12.721], [5.628, 4.698, 16.017], [0.71, 0.98, 9.786], [4.051, 3.348, 10.216], [3.457, 1.497, 5.149], [0.068, 9.703, 22.848], [3.572, 1.929, 23.057], [8.854, 7.488, 13.246], [10.152, 0.559, 16.018], [8.811, 0.493, 21.097], [7.07, 0.457, 24.437], [5.322, 3.306, 21.18], [7.066, 9.702, 22.85], [5.553, 5.818, 20.706], [3.539, 6.16, 19.353], [1.839, 3.369, 21.213], [5.318, 6.864, 24.868], [8.807, 7.381, 19.262], [3.57, 0.455, 24.436], [7.086, 4.592, 20.789], [7.06, 9.844, 20.743], [1.932, 7.471, 19.308], [1.819, 8.294, 23.333], [8.819, 3.047, 23.353], [8.817, 4.421, 24.822], [1.82, 1.607, 24.872], [0.054, 9.9, 20.739], [5.319, 8.294, 23.333], [8.806, 1.904, 19.647], [1.828, 2.019, 19.494], [5.288, 1.938, 19.525], [5.194, 7.359, 19.406], [3.558, 4.676, 20.679], [3.55, 9.992, 20.766], [7.068, 5.713, 24.447], [3.568, 5.714, 24.447], [5.316, 8.532, 21.188], [8.818, 6.862, 24.868], [5.317, 9.668, 24.8], [1.414, 5.903, 20.504], [1.817, 4.421, 24.822], [5.32, 3.045, 23.354], [3.65, 8.646, 19.241], [1.491, 2.109, 17.402], [1.761, 0.6, 20.96], [0.068, 5.713, 24.446], [2.737, 10.503, 14.808], [3.567, 4.453, 22.868], [0.07, 0.457, 24.436], [-0.033, 0.797, 19.19], [7.057, 8.321, 19.231], [9.262, 6.684, 17.463], [0.068, 4.455, 22.866], [5.318, 4.422, 24.821], [7.069, 4.455, 22.867], [0.006, 8.402, 19.344], [0.069, 1.932, 23.057], [8.822, 9.666, 24.801], [1.818, 6.863, 24.866], [5.333, 0.541, 21.018], [3.569, 7.177, 23.051], [0.068, 7.176, 23.049], [8.819, 8.292, 23.333], [8.77, 8.489, 21.184], [8.809, 5.712, 20.383], [1.821, 3.046, 23.353], [8.82, 1.606, 24.875], [7.068, 7.176, 23.05], [7.071, 1.931, 23.058], [8.794, 3.269, 21.272], [3.106, 5.317, 16.454], [0.048, 4.559, 20.81], [5.322, 1.606, 24.875], [1.82, 9.668, 24.801], [0.06, 3.306, 19.331], [1.853, 8.589, 21.164], [3.564, 9.702, 22.848], [7.009, 5.299, 18.208], [-0.144, 8.185, 15.611], [1.921, 9.762, 17.613], [7.112, 5.96, 14.373], [1.82, 7.577, 10.946], [7.134, 3.217, 19.351], [2.439, 3.882, 11.506], [4.56, 6.785, 14.172], [4.659, -0.266, 17.021], [5.705, 2.559, 17.491], [10.036, 8.517, 13.827], [7.091, 0.751, 19.264], [3.37, 6.122, 11.828], [-0.12, 2.092, 16.658], [3.178, 9.65, 16.421], [3.216, 9.761, 12.242], [3.318, 7.923, 16.01], [3.569, 0.899, 19.275], [7.861, 3.803, 15.656], [1.02, 8.097, 13.0], [6.969, 3.784, 17.278], [5.259, 7.002, 17.379], [6.739, 4.326, 14.129], [7.737, 4.039, 12.642], [8.751, 2.537, 17.552], [0.082, 3.158, 15.214], [4.438, 6.213, 15.985], [10.272, 0.25, 10.915], [3.554, 3.336, 19.292]]}, "run_times": ["melt and quench of 2 cells with the learned potential PET-MAD, 64 runs (173 atoms): 2,677 to 6,083 s each on 4 vCPUs (AMD EPYC, Intel Xeon).", "r²SCAN relaxation in VASP, 128 runs (173 atoms): 1,698 to 10,120 s each on 16 vCPUs (AMD EPYC, Intel Xeon).", "HSE06 single point in VASP, 4 runs (173 atoms): 1,449 to 2,208 s each on 16 vCPUs (AMD EPYC, Intel Xeon)."]}